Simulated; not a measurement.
{"formula": "CsRbBr2", "space_group": "P4/mmm", "property": "band gap", "method": {"name": "HSE06, without phonons or spin–orbit coupling, but for the values that name the coupling", "program": "dft"}, "notes": ["The change that spin–orbit coupling makes to the gap is from HSE06 made self-consistent with it."], "values": {"band_gap_eV": 5.59, "gap_type": "indirect", "valence_top_at": "X", "conduction_bottom_at": "Γ", "least_direct_gap_eV": 5.66, "least_direct_gap_at": "Γ", "band_gap_with_spin_orbit_eV": 5.47, "gap_type_with_spin_orbit": "direct", "valence_top_with_spin_orbit_at": "Γ", "least_direct_gap_with_spin_orbit_eV": 5.47}, "structure": {"cell": {"a": 4.164, "c": 8.363}, "sites": [["Cs", "1a", 0, 0, 0], ["Rb", "1b", 0, 0, 0.5], ["Br", "2h", 0.5, 0.5, 0.261]], "relaxed_in": "r²SCAN+rVV10", "starting_structure": "a calculated one from the Alexandria database"}, "ground_state": {"method": "r²SCAN+rVV10", "program": "dft", "energy_above_hull_meV_per_atom": 4, "band_gap_eV": 5.09, "magnetic_order": "none"}, "notes_on_the_results": {"on_the_method": {"known_error": "In our tests on ten ionic halides to which it gave 4 to 6 eV, HSE06 was 1.1 to 2.6 eV narrower than the measured band gap."}}, "run_times": {"this_property": ["HSE06 single point with band energies (4 atoms, 75 k-points, bands at 4 k-points): 8 s on 16 vCPUs (Intel Xeon).", "r²SCAN+SOC single point with band energies (4 atoms, 75 k-points, with a search for the band edges over many further k-points): 6 s on 16 vCPUs (Intel Xeon).", "HSE06+SOC single point with band energies (4 atoms, 75 k-points, bands at 1 k-point): 31 s on 16 vCPUs (Intel Xeon).", "r²SCAN single point, 2 runs (4 atoms): 4 s (64 k-points) and 7 s (294 k-points) on 4 vCPUs (Intel Xeon).", "r²SCAN single point with band energies, 2 runs (4 atoms, 64 k-points): 6 s (bands at 10 k-points) and 9 s (bands at 64 k-points) on 4 vCPUs (Intel Xeon).", "Together these used 14 vCPU-minutes."]}}